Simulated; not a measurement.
{"formula": "Ba3Sn2O7", "space_group": "Cmmm", "property": "surface energy and band edges", "of": {"face": "(0 1 0)", "termination": "O, with Ba at 0.13 Å beneath it as cut"}, "method": {"name": "r²SCAN+rVV10 on a slab, with HSE06 for the band edges that are marked so", "program": "dft", "known_error": "In our tests on ten faces, ionisation energies were on average 0.4 eV off in HSE06 and 0.8 in r²SCAN, and up to 1.1 and 1.7 too low (MgO), and seven faces' affinities 0.3 and 0.4 eV off on average, and up to 0.9 and 1.2; the surface energy is untested."}, "notes": ["The cut breaks only long contacts, 23.7 Ba–O (3.47 Å) per nm², for the two new faces together.", "The slab is bare and stoichiometric. A learned potential (PET-OMat) chose its cut and starting positions, from which r²SCAN+rVV10 relaxed it, with its middle held. A reconstruction may have been missed.", "The values leave out spin–orbit coupling.", "The remaining notes are on the crystal's structure and ground state.", "The gap in r²SCAN+rVV10 is typically 20 to 30% too narrow, by our tests."], "caution": "The crystal's structure or ground state is in some doubt; see the notes after the results.", "structure": {"cell": {"a": 4.158, "b": 21.885, "c": 4.052}, "sites": [["Ba", "2a", 0, 0, 0], ["Ba", "4i", 0, 0.1825, 0], ["Sn", "4j", 0, 0.4049, 0.5], ["O", "2c", 0.5, 0, 0.5], ["O", "4i", 0, 0.4058, 0], ["O", "4j", 0, 0.0937, 0.5], ["O", "4j", 0, 0.3114, 0.5]], "relaxed_in": "r²SCAN+rVV10", "starting_structure": "a calculated one from the Alexandria database", "slab": {"atoms": 24, "thickness_A": 21.9, "surface_cell": {"a": 4.05, "b": 4.16, "gamma": 90.0}}}, "values": {"surface_energy_J_per_m2": 0.24, "ionisation_energy_eV": 3.82, "electron_affinity_eV": 1.23, "ionisation_energy_hse06_eV": 4.46, "electron_affinity_hse06_eV": 0.94, "gap_at_face_eV": 2.59, "tensile_surface_stress_averaged_over_directions_N_per_m": 0.3, "outer_atoms_move_out_from_slab_middle_A": {"O": 0.0}}, "ground_state": {"method": "r²SCAN+rVV10", "program": "dft", "energy_above_hull_meV_per_atom": 81, "magnetic_order": "none"}, "notes_on_the_results": {"notes": ["The remaining notes are on the crystal's structure and ground state.", "The crystal lies 81 meV per atom above another structure of this formula, one from the Materials Project in space group I4/mmm."]}, "run_times": {"this_property": ["The learned potential PET-OMat, first guess at the structure, which DFT may not use (12 atoms): 10 s on 4 vCPUs (Intel Xeon).", "The learned potential PET-OMat, screening and relaxations of candidate slabs (at most 128 atoms, 15 faces): 6.2 min on 16 vCPUs (Intel Xeon).", "r²SCAN+rVV10 relaxation in a fixed cell (12 atoms, 16 k-points, cell with vacuum, 5 steps): 14 s on 4 vCPUs (AMD EPYC).", "r²SCAN+rVV10 relaxation in a fixed cell (24 atoms, 16 k-points, cell with vacuum, 2 steps): 10 s on 16 vCPUs (AMD EPYC).", "r²SCAN+rVV10 single point, 4 runs: from 6 s (12 atoms, 9 k-points, cell with vacuum) to 15 s (24 atoms, 25 k-points, cell with vacuum) on 4 vCPUs (AMD EPYC), summing to 42 s.", "r²SCAN+rVV10 single point with band energies (24 atoms, 25 k-points, bands at 39 k-points, cell with vacuum): 18 s on 16 vCPUs (AMD EPYC).", "r²SCAN+rVV10 single point with band energies, 2 runs (12 atoms, bands at 1 k-point): 7 s (60 k-points) and 8 s (45 k-points) on 4 vCPUs (AMD EPYC).", "HSE06 single point with band energies (12 atoms, 60 k-points, bands at 1 k-point): 17 s on 16 vCPUs (Intel Xeon).", "HSE06 single point (12 atoms, 9 k-points, cell with vacuum): 8 s on 16 vCPUs (AMD EPYC).", "Together these used 2.0 vCPU-hours."]}}